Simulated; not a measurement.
{"formula": "Rb2Li14Pb3O14", "space_group": "Immm", "property": "elastic stiffness", "method": {"name": "r²SCAN, from the stresses under strains of about 1% with the atoms relaxed, at 0 K", "program": "dft", "known_error": "In our tests of r²SCAN on semiconductors and insulators without moments, the bulk modulus was typically 6% from the measured one (167 crystals), and the shear modulus 4%, mostly too high (57)."}, "notes": ["The constants are the independent ones, in Voigt's notation, with x along a and y in the plane of a and b.", "The first three moduli are a polycrystal's, as Hill's means of Reuss's and Voigt's bounds, and they give the sound speeds and the Debye temperature. The hydrostatic bulk modulus is a single crystal's, in the limit of zero pressure. The minimum conductivity is Cahill's estimate of what vibrations alone would carry in the same solid fully disordered, at high temperature, and isn't the crystal's.", "An elastically stable crystal can still have unstable vibrations.", "The values leave out spin–orbit coupling.", "The remaining notes are on the crystal's structure and ground state.", "The gap in r²SCAN is typically 20 to 30% too narrow, by our tests."], "structure": {"cell": {"a": 7.27, "b": 7.958, "c": 12.837}, "sites": [["Rb", "4e", 0.2671, 0, 0], ["Li", "4g", 0, 0.3421, 0], ["Li", "8l", 0, 0.3547, 0.2688], ["Li", "16o", 0.2273, 0.344, 0.1345], ["Pb", "2c", 0.5, 0.5, 0], ["Pb", "4i", 0, 0, 0.228], ["O", "4f", 0.2048, 0.5, 0], ["O", "8l", 0, 0.187, 0.3728], ["O", "8l", 0, 0.2184, 0.1289], ["O", "8m", 0.2915, 0, 0.2497]], "relaxed_in": "r²SCAN", "starting_structure": "a calculated one from the Materials Project"}, "values": {"bulk_modulus_GPa": 80.3, "shear_modulus_GPa": 45.6, "young_modulus_GPa": 115, "poisson_ratio": 0.26, "elastically_stable": true, "elastic_constants_GPa": {"C11": 170, "C12": 51.4, "C13": 59.8, "C22": 125, "C23": 40.1, "C33": 136, "C44": 42.3, "C55": 57.2, "C66": 38.1}, "density_g_per_cm3": 4.98, "hydrostatic_bulk_modulus_GPa": 79.0, "bulk_modulus_bounds_GPa": [79.0, 81.5], "shear_modulus_bounds_GPa": [45.1, 46.2], "universal_anisotropy_index": 0.15, "bulk_over_shear_modulus": 1.76, "young_moduli_along_x_y_z_GPa": [133, 105, 111], "linear_compressibilities_along_x_y_z_per_TPa": [2.63, 5.46, 4.58], "longitudinal_sound_speed_km_per_s": 5.32, "transverse_sound_speed_km_per_s": 3.03, "mean_sound_speed_km_per_s": 3.36, "debye_temperature_K": 447, "minimum_lattice_thermal_conductivity_W_per_m_K": 1.3}, "ground_state": {"method": "r²SCAN", "program": "dft", "energy_above_hull_meV_per_atom": 0, "magnetic_order": "none"}, "run_times": {"this_property": ["r²SCAN relaxation in a fixed cell for the elastic constants, 7 runs (33 atoms, 72 k-points): from 12 s (2 steps) to 28 s (5 steps) on 16 vCPUs (AMD EPYC), summing to 2.8 min."]}}